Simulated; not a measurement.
{"formula": "Zr8Sn2C3N3", "space_group": "P-3m1", "property": "optical response and colour of a metal", "method": {"name": "r²SCAN", "program": "dft", "known_error": "In our tests on 21 metals, its reflectance near 633 nm missed the measured one by 4 percentage points in the median, but by 19 to 28 in copper, TiN and AuAl₂, and in an earlier test by 38 in VN."}, "notes": ["The spectrum is that of independent particles, without local fields or spin–orbit coupling. The free electrons' damping isn't calculated, but taken as 0.1 eV. The transitions between bands are smeared by 0.1 eV, and their lifetimes, which would smooth peaks and dips, are left out.", "A reflectance is a flat surface's at normal incidence, and the colour is that of its mirror reflection in daylight. They and ε are means over polarisations. The film is free-standing and has that mean ε, and the sunlight is AM1.5G. The sphere is far smaller than the wavelength, and a value for a range is a mean over photon energy.", "The lowest plasmon is taken as the first energy at which ε₁ rises through zero with an ε₂ under 2, or under 5 if that zero is sharp. The strongest peak of energy loss can lie far higher. Over 8 eV ε₁ often grazes zero, so the plasmon can be many eV wide, and another zero could have counted. Its energy hasn't been tested against measurement."], "structure": {"cell": {"a": 3.316, "c": 25.344}, "sites": [["Zr", "2c", 0, 0, 0.1565], ["Zr", "2c", 0, 0, 0.3476], ["Zr", "2d", "1/3", "2/3", 0.0522], ["Zr", "2d", "1/3", "2/3", 0.4468], ["Sn", "2d", "1/3", "2/3", 0.2523], ["C", "1a", 0, 0, 0], ["C", "2d", "1/3", "2/3", 0.8904], ["N", "1b", 0, 0, 0.5], ["N", "2d", "1/3", "2/3", 0.6019]], "relaxed_in": "r²SCAN", "starting_structure": "a calculated one from the Open Quantum Materials Database"}, "values": {"unscreened_plasma_energy_of_free_electrons_eV": 3.49, "least_unscreened_plasma_energy_over_polarisations_eV": 2.6, "polarisation_of_plasmon_and_onset": "across c", "lowest_plasmon_eV": 15.79, "interband_onset_eV": null, "reflectance_percent": {"450 nm": 50, "550 nm": 57, "633 nm": 58, "650 nm": 58}, "permittivity_at_633_nm": {"ε1": -3.1, "ε2": 23}, "interband_ε2": {"0.5 eV": 63, "0.75 eV": 44, "1 eV": 38, "1.25 eV": 32, "1.5 eV": 26, "2 eV": 22, "3 eV": 12, "5 eV": 8.2}, "plasmonic_quality_−ε1/ε2_at_633_nm": 0.13, "colour_CIELAB": {"L*": 80, "a*": 0, "b*": 6, "C*": 6}, "sunlight_absorbed_by_an_opaque_piece_percent": 42, "daylight_through_a_10_nm_film_percent": 24, "width_of_hyperbolic_range_eV": 0.0, "absorption_of_a_small_sphere_in_water_um2_per_um3": {"400 to 700 nm": 17, "700 to 1350 nm": 4.9}, "mean_interband_ε2_from_800_to_2500_nm": 38}, "ground_state": {"method": "r²SCAN", "program": "dft", "energy_above_hull_meV_per_atom": 44, "magnetic_order": "none"}, "notes_on_the_results": {"notes": ["The free electrons' plasma energy is 3.49 eV (3.9 across c and 2.6 along c). The plasmon is given for light polarised across c, where the crystal conducts best. That polarisation's ε₁ first rises through zero at 0.84 eV, but with an ε₂ of 46 that is too damped to count as a plasmon. The lowest zero that is sharp, or has little loss, is the plasmon at 15.79 eV.", "For light polarised across c, the ε₂ of the transitions between bands is already over 1 at 0.3 eV, the lowest energy that is looked at, so no onset is given. A clear window, in which it stays under 1 just above the plasmon, is looked for only where the plasmon lies under 5 eV.", "At 633 nm, by axis, ε is −4.8 + 23i across c and 0.37 + 22i along c. Depending on the polarisation, it reflects 60% across c and 55% along c, a contrast of 5 points.", "The absorption of a small sphere of it in water has no strong, clear peak between 0.5 and 5 eV, but rises to 52 μm² per μm³ by 5 eV. The sphere's plasmon needs ε₁ near −3.5 and a small ε₂.", "From 1.03 eV to 2.02 eV, ε₁ is negative for one polarisation and positive for another, and that is the widest of several such stretches. But to count as hyperbolic it has to be larger in size than ε₂ in both, and no such range is 0.05 eV wide. Within that stretch it comes nearest at 1.35 eV, where ε is −6.0 + 31i across c and 5.4 + 28i along c."]}, "run_times": {"this_property": ["r²SCAN single point with independent-particle optics (16 atoms, 338 k-points, 191 bands, k·p interpolation between the k-points): 2.9 min on 4 vCPUs (AMD EPYC)."]}}